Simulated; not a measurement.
{"formula": "InMo6S8", "space_group": "R-3", "property": "orbital make-up of the electronic states", "method": {"name": "r²SCAN, with Löwdin's projections of the states", "program": "our DFT code", "known_error": "In our tests on 61 crystals, our DFT code and VASP agreed within 0.05 eV on a centre and 1 point on a share nine times in ten, but another choice of orbitals often changes a share by 10 to 60% of itself, and typically moves a centre by 0.1 eV, or by 0.3 for an early metal's d and 0.7 for a metal's p."}, "notes": ["Our DFT code projects the states on free atoms' orbitals, made orthogonal by Löwdin's method, and our own script averages over energy, so counts and shares are approximate.", "A shell's centre is the mean energy of the middle 80% of its filled states, over all its element's atoms, and its marks are the means around their 10% and 90% points. Its count includes its share of the bonds, so a formally empty shell has one too.", "Energies are from the Fermi level, and states are counted down to −17 eV. A shell may have gaps between its marks, so its centre is a mean and needn't be a level. Weight in a distant band can pull a mark far out, and the centre too.", "Densities of states are of both spins, and are converged to about 5%, except beside narrow peaks and in dips. Those at the Fermi level are averaged over about 0.1 eV, so beside a steep edge they take in its tail.", "The rest of the states lies in shells that aren't named, such as most elements' outer s, or in no orbital, as between the atoms. Most metals' empty p shells aren't projected on, so their neighbours' counts and shares take in part of that weight.", "These states are calculated without spin–orbit coupling, which would split In 5p."], "values": {"filled_shells": {"In 5s": {"electrons_per_atom": 1.3, "centre_eV": -5.05, "lower_mark_eV": -9.7, "upper_mark_eV": -1.3}, "In 5p": {"electrons_per_atom": 1.3, "centre_eV": null, "lower_mark_eV": null, "upper_mark_eV": -1.0}, "Mo 4d": {"electrons_per_atom": 5.2, "centre_eV": -2.68, "lower_mark_eV": -7.1, "upper_mark_eV": -0.4}, "S 3p": {"electrons_per_atom": 4.5, "centre_eV": -3.92, "lower_mark_eV": -6.0, "upper_mark_eV": -1.5}}, "states_at_the_fermi_level_per_eV_per_atom": 0.48, "mean_states_per_eV_per_atom_in_ranges_from_the_fermi_level": {"−1.5 to 0 eV": 0.67, "−0.3 to 0 eV": 0.71, "0 to 0.3 eV": 0.27, "0 to 1.5 eV": 0.14}, "shares_at_the_fermi_level_percent": {"Mo 4d": 67, "S 3p": 26, "In 5s": 2, "In 5p": 1, "the rest": 5}, "states_at_the_fermi_level_per_eV_per_atom_of_its_element": {"In 5s": 0.11, "In 5p": 0.063, "Mo 4d": 0.81, "S 3p": 0.24}}, "structure": {"cell": {"a": 9.405, "c": 10.905}, "sites": [["In", "3a", 0, 0, 0], ["Mo", "18f", 0.0159, 0.1726, 0.399], ["S", "6c", 0, 0, 0.2317], ["S", "18f", 0.0117, 0.3848, 0.2558]], "relaxed_in": "r²SCAN", "starting_structure": "a calculated one from the Materials Project"}, "ground_state": {"method": "r²SCAN", "program": "our DFT code", "energy_above_hull_meV_per_atom": 13, "magnetic_order": "none"}, "notes_on_the_results": {"notes": ["Part of In 5p lies far down, among the s bands, which pull its lower mark down to −14.0 eV, and can pull its centre too, which comes out at −6.73 eV, so neither is given as a value.", "Within 1.5 eV of the Fermi level the density of states, per eV and atom and averaged over about 0.1 eV, is highest (0.89) at −0.90 eV. It stays above half of that from −1.13 to +0.03 eV. Unaveraged, it is under 0.002, as in a gap or a very light band, from about +0.72 to +1.47 eV."]}, "run_times": {"this_property": ["Our DFT code, r²SCAN single point with density of states (15 atoms, 6×6×6 k-mesh, 10×10×10 k-mesh for the density of states): 28 s on 16 vCPUs (AMD EPYC)."]}}